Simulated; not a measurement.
{"material": "amorphous B₄₄N₃₀H₁₈C₈ at 1.921 g/cm³", "family": "covalent amorphous films", "design": {"base": "B", "second": "H", "second_percent": 18, "third": "N", "third_percent": 30, "fourth": "C", "fourth_percent": 8, "packing": 64}, "nominal_atomic_percent": {"B": 44.0, "C": 8.0, "H": 18.0, "N": 30.0}, "method": "Learned potentials (NEPs) cooled 6 melts of about 113 atoms (starting temperature 3600 to 4000 K) at 8.2 to 33 K/ps, at the design's density. Of several coolings of each, the amorphous one of lowest energy was annealed by the learned potential PET-MAD. The amorphous ones were 5 from NEP89. r²SCAN+rVV10 then relaxed each glass's atoms at 0 K. Springs hindered gas molecules from forming while it was hot, and where there is Si they also hinder any O from bonding to C or H. The density is an input. So fast a quench leaves far more dangling bonds than a real film has, and the composition may really crystallise or unmix. VASP then calculated the cells in r²SCAN+rVV10 at one k-point, without spin. A cell counts as relaxed if no force is over 0.15 eV/Å. A learned potential proposes how the ions follow a strain or a field, and directions in which it slides are pinned. That can leave one cell's modulus a fifth too high. The moduli are Voigt's averages, an upper bound. Neighbours are counted within 0.4 Å of the sum of their covalent radii but not across four-membered rings, and their means are over the atoms other than hydrogen. The mean bond length averages each kind of bond's median, and leaves out bonds to hydrogen. The formation energy is from the elements' crystals and molecules, whose runs had their own cutoff and k-meshes, with no correction. The electrons' responses are plain r²SCAN's. The spectrum is of independent electrons on a finer mesh, with the empty bands raised by HSE06's shift. The index is at 633 nm, from ε∞ in a finite field, with that spectrum's dispersion. A defect's absorption can pull a cell's index below √ε∞.", "check_against_measurements": {"summary": "Against measurements on deposited films, at their measured densities, this method's mean error, and its root-mean-square error in a change, were: Young's modulus 15% high and 31% (9 cases, and 4 with no value); index 31% high and 76% (10 cases, and 7 with no value); dielectric constant κ 4% low and 23% (13 cases, and 1 with no value). Over amorphous materials of all sorts, they were 1% high and 2% for 50 bond lengths, and 1% high and 13% for 53 coordination numbers. The index did no better than predicting no change. No formation energy or thermal conductivity was compared.", "properties": {"Young's modulus": {"bar": "missed, with an error in a change of 31%, against a bar of 22% and 143% for predicting no change", "least_change_taken_as_resolved": "37%"}, "dielectric constant κ": {"bar": "missed, with an error in a change of 23%, against a bar of 15% and 40% for predicting no change", "least_change_taken_as_resolved": "27%"}, "mean bond length": {"bar": "missed, with an error in a change of 2.7% among films, against a bar of 2% and 22% for predicting no change", "least_change_taken_as_resolved": "4%"}, "mean coordination number": {"bar": "missed, with an error in a change of 13% (15% among films), against a bar of 10% and 69% for predicting no change", "least_change_taken_as_resolved": "17%"}}, "failed": {"refractive index": "an error in a change of 76%, against a bar of 3.5% and 18% for predicting no change"}}, "caution": "Some of these results are doubtful; see the notes after them.", "density_g_per_cm3": {"mean": 1.921, "standard_error": 0.0, "cells": 5}, "youngs_modulus_gpa": {"mean": 141.378, "standard_error": 3.126, "cells": 4}, "refractive_index": {"mean": 2.136, "standard_error": 0.068, "cells": 4}, "static_dielectric_constant": {"mean": 5.939, "standard_error": 0.256, "cells": 3}, "mean_coordination": {"mean": 3.236, "standard_error": 0.035, "cells": 5}, "mean_bond_length_angstrom": {"mean": 1.503, "standard_error": 0.002, "cells": 5}, "formation_energy_ev_per_atom": {"mean": -0.543, "standard_error": 0.01, "cells": 5}, "pressure_gpa": {"mean": 1.246, "standard_error": 0.939, "cells": 5}, "reuss_lower_bound_on_youngs_modulus_gpa": 109.974, "neighbours": {"B": {"B": {"number": 0.589, "median_distance_angstrom": 1.733}, "C": {"number": 0.456, "median_distance_angstrom": 1.571}, "H": {"number": 0.133, "median_distance_angstrom": 1.197}, "N": {"number": 2.04, "median_distance_angstrom": 1.455}}, "C": {"B": {"number": 2.511, "median_distance_angstrom": 1.571}, "C": {"number": 0.089, "median_distance_angstrom": 1.538}, "H": {"number": 1.244, "median_distance_angstrom": 1.097}, "N": {"number": 0.022, "median_distance_angstrom": 1.48}}, "H": {"B": {"number": 0.327, "median_distance_angstrom": 1.197}, "C": {"number": 0.554, "median_distance_angstrom": 1.097}, "N": {"number": 0.158, "median_distance_angstrom": 1.019}}, "N": {"B": {"number": 2.994, "median_distance_angstrom": 1.455}, "H": {"number": 0.095, "median_distance_angstrom": 1.019}}}, "notes_on_the_results": {"remarks": ["1 of the 6 melts ended with crystallites or stacked layers, and is left out.", "Cell 2 gave no ions' response. The learned potential, which proposes the ions' moves, kept sliding into other minima.", "Cell 2 gave no elastic constants. The learned potential, which proposes the ions' moves, kept sliding into other minima.", "HSE06's highest filled and lowest empty levels at Γ, which may be a defect's, lie 2.03, 2.53, 2.74, 1.36 eV apart in the cells. It puts the six levels on each side of the gap 0.79 eV further apart, on average, than r²SCAN does.", "The cells' own indices are 2.308, 2.042, 2.016, 2.165.", "These cells' mean spectrum absorbs at the index's wavelength (α is about 2,000 cm⁻¹), so that figure is the real part."]}, "run_times": ["melt and quenches on learned NEPs in LAMMPS, and an anneal on PET-MAD-S 1.6, 6 runs (111 to 115 atoms): 7,809 to 10,138 s each on 4 vCPUs (AMD EPYC).", "r²SCAN+rVV10 relaxation in VASP, 5 runs (111 to 115 atoms): 459 to 1,167 s each on 16 vCPUs (AMD EPYC, Intel Xeon).", "r²SCAN response to a field in VASP, 4 runs (111 to 115 atoms): 793 to 1,518 s each on 16 vCPUs (AMD EPYC).", "r²SCAN+rVV10 force constants in VASP, 3 runs (111 to 115 atoms): 407 to 998 s each on 16 vCPUs (AMD EPYC).", "r²SCAN+rVV10 elastic constants in VASP, 4 runs (111 to 115 atoms): 673 to 1,652 s each on 16 vCPUs (AMD EPYC, Intel Xeon).", "HSE06 levels in VASP, 4 runs (111 to 115 atoms): 86 to 108 s each on 16 vCPUs (AMD EPYC, Intel Xeon).", "r²SCAN optical spectrum in VASP, 4 runs (111 to 115 atoms): 226 to 441 s each on 16 vCPUs (AMD EPYC).", "r²SCAN+rVV10 force constants in VASP, with no result: 420 s on 16 vCPUs (AMD EPYC).", "r²SCAN+rVV10 elastic constants in VASP, with no result: 457 s on 16 vCPUs (Intel Xeon).", "r²SCAN response to a field in VASP (again, by damped steps, as the Born charges had missed their sum rule) (111 atoms): 1,171 s on 16 vCPUs (AMD EPYC)."]}